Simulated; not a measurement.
{"formula": "LiGa(BO3)(OH)·H2O", "space_group": "Cc", "property": "orbital make-up of the electronic states", "method": {"name": "r²SCAN+rVV10, with Löwdin's projections of the states", "program": "our DFT code", "known_error": "In our tests on 61 crystals, our DFT code and VASP agreed within 0.05 eV on a centre and 1 point on a share nine times in ten, but another choice of orbitals often changes a share by 10 to 60% of itself, and typically moves a centre by 0.1 eV, or by 0.3 for an early metal's d and 0.7 for a metal's p."}, "notes": ["Our DFT code projects the states on free atoms' orbitals, made orthogonal by Löwdin's method, and our own script averages over energy, so counts and shares are approximate.", "A shell's centre is the mean energy of the middle 80% of its filled states, over all its element's atoms, and its marks are the means around their 10% and 90% points. Its count includes its share of the bonds, so a formally empty shell has one too.", "What a shell has below the lowest energy that is counted, as in the 2s bands of N, O and F, is left out, so its count can be short.", "Energies are from the valence-band top, and states are counted down to −12 eV, or −17 for Ga 4s. A shell may have gaps between its marks, so its centre is a mean and needn't be a level. Weight in a distant band can pull a mark far out, and the centre too.", "The shares of the highest filled and the lowest empty state are means over any states that are degenerate with them. Those within 0.3 eV can differ, since a flatter band nearby can outweigh that state.", "The remaining notes are on the crystal's structure and ground state.", "The gap in r²SCAN+rVV10 is typically 20 to 30% too narrow, by our tests."], "caution": "Some of these results are doubtful; see the notes after them.", "values": {"filled_shells": {"Ga 4s": {"electrons_per_atom": 0.5, "centre_eV": -5.8, "lower_mark_eV": -6.8, "upper_mark_eV": -2.2}, "Ga 4p": {"electrons_per_atom": 0.8, "centre_eV": -3.4, "lower_mark_eV": -5.3, "upper_mark_eV": -1.1}, "H 1s": {"electrons_per_atom": 0.3, "centre_eV": -5.67, "lower_mark_eV": -6.6, "upper_mark_eV": -3.1}, "B 2p": {"electrons_per_atom": 1.0, "centre_eV": -3.73, "lower_mark_eV": -5.4, "upper_mark_eV": -2.2}, "O 2p": {"electrons_per_atom": 5.0, "centre_eV": -2.29, "lower_mark_eV": -5.9, "upper_mark_eV": -0.3}}, "shares_within_0.3_eV_of_the_valence_band_top_percent": {"O 2p": 97, "the rest": 2}, "shares_within_0.3_eV_of_the_conduction_band_bottom_percent": {"H 1s": 14, "Ga 4s": 12, "O 2p": 5, "Ga 4p": 2, "the rest": 66}, "shares_of_the_highest_filled_state_percent": {"O 2p": 96, "B 2p": 1, "the rest": 3}, "shares_of_the_lowest_empty_state_percent": {"H 1s": 14, "Ga 4s": 11, "O 2p": 4, "Ga 4p": 1, "the rest": 70}}, "structure": {"cell": {"a": 4.814, "b": 8.342, "c": 11.567, "beta": 91.98}, "sites": [["Li", "4a", 0, -0.0024, 0], ["Ga", "4a", 0.0063, 0.3333, 0.1162], ["H", "4a", 0.0322, 0.1203, 0.3095], ["H", "4a", 0.1717, 0.3937, 0.3032], ["H", "4a", 0.1938, 0.0456, 0.8092], ["B", "4a", 0.0006, 0.3358, 0.5627], ["O", "4a", 0.0234, 0.0077, 0.3339], ["O", "4a", 0.1386, 0.4792, 0.5564], ["O", "4a", 0.1451, 0.1946, 0.5656], ["O", "4a", 0.2162, 0.1656, 0.0657], ["O", "4a", 0.5045, 0.1618, 0.7749]], "relaxed_in": "r²SCAN+rVV10", "starting_structure": "a calculated one from the Materials Project"}, "ground_state": {"method": "r²SCAN+rVV10", "program": "our DFT code", "energy_above_hull_meV_per_atom": 32, "magnetic_order": "none"}, "notes_on_the_results": {"notes": ["The rest of the states lies in shells that aren't named, such as most elements' outer s, or in no orbital, as between the atoms. At the conduction-band bottom it is so large that the named shells are a poor description. Most metals' empty p shells aren't projected on, so their neighbours' counts and shares take in part of that weight."]}, "run_times": {"this_property": ["Our DFT code, r²SCAN+rVV10 single point with density of states (22 atoms, 108 k-points, 845-point k-mesh for the density of states): 73 s on 16 vCPUs (Intel Xeon)."]}}